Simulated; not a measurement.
{"formula": "RuPdAl2", "space_group": "P4/mmm", "property": "Mössbauer parameters", "of": {"nucleus": "99Ru"}, "method": {"name": "r²SCAN", "program": "dft", "known_error": "In our tests its isomer shifts missed 11 measured ones by 0.06 mm/s on average, of a range of 1.9."}, "notes": ["The parameters are for atoms at rest. Velocities are for the γ ray of 89.4 keV. The coupling is eQVzz, for the excited level's tabulated quadrupole moment Q of +231 mb (Stone, IAEA, INDC(NDS)-0833, 2021).", "The isomer shift is against Ru metal, from the density at the nucleus by a straight line that is fitted to the measured shifts of 11 sites. Four of those are complex ions, which we calculated in salts of our own choice. We haven't compared this nucleus's calculated couplings with measured ones."], "values": {"sites": {"Ru": {"isomer_shift_mm_per_s": -0.45, "quadrupole_coupling_mm_per_s": 0.34, "Vzz_1e21_V_per_m2": 4.37, "asymmetry": 0, "Vzz_axis": "along c"}}}, "structure": {"cell": {"a": 3.036, "c": 5.927}, "sites": [["Ru", "1a", 0, 0, 0], ["Pd", "1b", 0, 0, 0.5], ["Al", "2h", 0.5, 0.5, 0.2329]], "relaxed_in": "r²SCAN", "starting_structure": "a calculated one from the Alexandria database"}, "ground_state": {"method": "r²SCAN", "program": "dft", "energy_above_hull_meV_per_atom": 0, "magnetic_order": "none"}, "notes_on_the_results": {"notes": ["By Löwdin's projections, Ru's d orbitals hold 7.70 electrons, and dxy + dx²−y² − (dxz + dyz)/2 − dz² is −0.06, with z along the axis of Vzz. These counts move charge from anions to cations, so they compare only between sites with like neighbours, and to about 0.03 electron. A positive imbalance makes Vzz more positive, but uneven p orbitals, which aren't counted, often outweigh it."]}, "run_times": {"this_property": ["r²SCAN single point with electric field gradients (4 atoms, 17,576 k-points): 10 s on 16 vCPUs (AMD EPYC).", "r²SCAN single point with electric field gradients (4 atoms, 7,056 k-points): 19 s on 4 vCPUs (AMD EPYC).", "r²SCAN single point (4 atoms, 3,872 k-points): 11 s on 4 vCPUs (AMD EPYC).", "Together these used 4.7 vCPU-minutes."]}}